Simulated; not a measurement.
{"formula": "Kr", "space_group": "Fm-3m", "property": "refractive index and optical absorption", "method": {"name": "r²SCAN+rVV10 by independent particles, moved to HSE06's gap, without excitons, local fields, phonons or spin–orbit coupling", "program": "dft", "known_error": "In our tests on three crystals of molecules or rare-gas atoms the refractive index was 6 to 9% too high, partly because their relaxed cells are denser than the measured ones."}, "notes": ["The onsets rest on HSE06's gap, which is too narrow in such crystals, and leave out excitons, which lower a real edge and so take back much of that error, or reverse it. In our two tests, that gap lay 0.3 and 0.4 eV above the measured edge of absorption.", "The remaining notes are on the crystal's structure and ground state.", "In a crystal of molecules, the gap in r²SCAN+rVV10 was typically 35 to 45% narrower than by G₀W₀ in our tests."], "caution": "Some of these results are doubtful; see the notes after them.", "values": {"refractive_index_at_long_wavelengths": 1.44, "electronic_permittivity": 2.08, "refractive_index_at_589_nm": 1.45, "abbe_number": 75, "onset_of_direct_absorption_at_1_per_μm_eV": 8.69, "onset_above_band_gap_eV": 0.0, "onset_of_direct_absorption_at_10_per_μm_eV": 9.25, "direct_absorption_at_589_nm_per_μm": 0, "efficiency_of_an_ideal_solar_cell_0.5_μm_thick_by_direct_absorption_percent": 0.0}, "measured": ["Measured: electronic permittivity 1.88 (solid, low-frequency optical dielectric constant of bulk solid).", "Measured: electronic permittivity 1.8 (solid).", "Measured: refractive index 1.346 (solid, at 546.1 nm, solid at the triple point).", "Measured: refractive index 1.367 (solid, at 589 nm, 67 K)."], "structure": {"cell": {"a": 5.577}, "sites": [["Kr", "4a", 0, 0, 0]], "relaxed_in": "r²SCAN+rVV10", "starting_structure": "a measured one from the Crystallography Open Database"}, "ground_state": {"method": "r²SCAN+rVV10", "program": "dft", "energy_above_hull_meV_per_atom": 0, "magnetic_order": "none"}, "notes_on_the_results": {"notes": ["Every transition is moved up by 0.74 eV, which makes the least direct gap 8.69 eV, as in HSE06. That is also its band gap.", "The transition across r²SCAN+rVV10's least direct gap, at Γ, is allowed: its Kane energy 2|p|²/m is 9.99 eV, as a mean over polarisations. That is summed over the 3 transitions within about 0.03 eV of the lowest.", "Up to 16 eV, the mean ε₂, smoothed by 0.1 eV, has peaks of 3.1 at 11.5 eV, 4.0 at 13.4 eV, 3.8 at 14.7 eV and 3.1 at 15.5 eV.", "Spin–orbit coupling, which is left out, narrows the least direct gap by 0.25 eV, and may move the onsets by as much.", "The remaining notes are on the crystal's structure and ground state.", "Its volume ends 7% smaller than in the measured structure from which it began. The calculation leaves out thermal and zero-point expansion."]}, "run_times": {"this_property": ["HSE06 single point with band energies (1 atom, 5×5×5 k-mesh, bands at 1 k-point): 5 s on 16 vCPUs (AMD EPYC).", "r²SCAN+rVV10 single point with independent-particle optics (1 atom, 7×7×7 k-mesh, 15 bands, k·p interpolation between the k-points): 9 s on 4 vCPUs (AMD EPYC).", "r²SCAN+rVV10 single point with independent-particle optics (1 atom, 7×7×7 k-mesh, 1 k-point for the optics, 7 empty bands): 3 s on 4 vCPUs (AMD EPYC).", "Together these used 2.1 vCPU-minutes."]}}